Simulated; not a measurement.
{"formula": "MnZrV2O6", "space_group": "P1", "property": "refractive index and optical absorption", "method": {"name": "r²SCAN+U by independent particles, moved to HSE06's gap, without excitons, local fields, phonons or spin–orbit coupling", "program": "dft", "known_error": "We have no test on magnets, and in our tests on 54 other crystals with direct gaps over 1.2 eV, it missed the refractive index measured below the gap by 3% on average."}, "notes": ["HSE06 can hold up moments and open a false gap in a compound that is really a metal, as many with one d electron or a mixed valence are.", "The onsets share the error of HSE06's gap. In our tests on 44 magnetic insulators of 3d metals, HSE06 missed the measured gap, mostly an edge of absorption, by 0.7 eV on average, and was usually too wide.", "Coordinates of k are in the reciprocal axes of the conventional cell.", "The remaining notes are on the crystal's structure and ground state.", "In our tests on oxides, the gap in r²SCAN with a U missed measured ones by 0.5 eV on average, and was about as often too wide as too narrow.", "r²SCAN+U can choose the wrong magnetic order, or give one to a crystal that really has none."], "caution": "Some of these results are doubtful; see the notes after them.", "values": {"refractive_index_at_long_wavelengths": 2.23, "electronic_permittivity": 4.95, "refractive_index_at_589_nm": 2.38, "refractive_index_at_589_nm_by_polarisation": {"at 54° from c": 2.26, "at 8° from a": 2.36, "at 45° from b": 2.51}, "birefringence_at_long_wavelengths": 0.144, "birefringence_at_589_nm": 0.241, "abbe_number": null, "onset_of_direct_absorption_at_1_per_μm_eV": 2.49, "onset_above_band_gap_eV": 0.03, "onset_of_direct_absorption_at_10_per_μm_eV": 2.69, "direct_absorption_at_589_nm_per_μm": 0, "efficiency_of_an_ideal_solar_cell_0.5_μm_thick_by_direct_absorption_percent": 12.2}, "structure": {"cell": {"a": 5.226, "b": 5.243, "c": 5.515, "alpha": 89.34, "beta": 117.98, "gamma": 119.82}, "sites": [["Mn", "1a", 0, 0, 0], ["Zr", "1a", 0.9984, 0.4945, 0.4847], ["V", "1a", 0.576, 0.2864, 0.8586], ["V", "1a", 0.5754, 0.7887, 0.356], ["O", "1a", 0.069, 0.4101, 0.1448], ["O", "1a", 0.0877, 0.1742, 0.6431], ["O", "1a", 0.4684, 0.8943, 0.6377], ["O", "1a", 0.4918, 0.0703, 0.1499], ["O", "1a", 0.7345, 0.5561, 0.6367], ["O", "1a", 0.7364, 0.6625, 0.1548]], "relaxed_in": "r²SCAN+U (U = 1.7 eV on Mn and 1 eV on V)", "starting_structure": "a calculated one from the Alexandria database"}, "ground_state": {"method": "r²SCAN+U", "program": "dft", "energy_above_hull_meV_per_atom": 82, "magnetic_order": "ferrimagnetic"}, "notes_on_the_results": {"notes": ["Every transition is moved up by 1.32 eV, which makes the least direct gap 2.47 eV, as in HSE06. That is also its band gap.", "The transition across r²SCAN+U's least direct gap, at a point near k = (−0.18, 0.1, 0.08), is weak: its Kane energy 2|p|²/m is 0.04 eV, as a mean over polarisations. No transition at that point up to 3.0 eV higher has a mean Kane energy of 1 eV.", "The polarisations' onsets lie close together: their spread, from where one reaches 1 per μm to where all do, is 0.07 eV.", "Up to 9 eV, the mean ε₂, smoothed by 0.1 eV, has peaks of 2.7 at 2.9 eV and 3.4 at 5.6 eV.", "The mean index rises by 0.3451 from 656 to 486 nm, for an Abbe number of 4.0, which doesn't count, since the crystal absorbs at or near those wavelengths.", "Sunlight (AM1.5G) offers 6.6 mA/cm² above the band gap of 2.47 eV, of which a film 500 nm thick on a mirror, with no reflection at its front, absorbs 6.1. With only the radiative loss of a perfect absorber with that gap, a film's efficiency would be 12.2%. That is as uncertain as the absorption near the edge.", "The shift exceeds the gap that it corrects, so the strength of the absorption near the edge is uncertain. Where that absorption is strong, the index is uncertain too, even at long wavelengths. In a magnet one shift for all transitions is crude, and those within an ion's own shell, which colour many such crystals, are missing."]}, "run_times": {"this_property": ["HSE06 single point with band energies (10 atoms, 4×4×4 k-mesh, bands at 2 k-points, spin-polarised): 45 s on 16 vCPUs (AMD EPYC).", "r²SCAN+U single point with independent-particle optics (10 atoms, 7×7×7 k-mesh, 92 bands, k·p interpolation between the k-points, spin-polarised): 70 s on 16 vCPUs (AMD EPYC).", "r²SCAN+U single point with independent-particle optics (10 atoms, 7×7×7 k-mesh, 1 k-point for the optics, 33 empty bands, spin-polarised): 83 s on 16 vCPUs (AMD EPYC).", "Together these used 53 vCPU-minutes."]}}